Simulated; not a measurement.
{"fragment": "SiH3SiH2", "formula": "Si2H5", "covered_by": "Me-amd*, 3 in the cell, or 1.9 a nm²", "abbreviations": {"Me-amd": "N,N'-dimethylacetamidinate, C4H9N2"}, "face": "NiSi(111)", "about": "Part of a network of reactions for the thermal atomic layer deposition of NiSi on itself. The slab was cut from the crystal at rev-vdW-DF2's lattice (a = 5.156, b = 3.364, c = 5.600 Å), and is 8.2 Å thick, with its lowest 57% of atoms held and Ni and Si outermost. In rev-vdW-DF2 it had the lowest surface energy, by only 1 to 3%, of 39 endings of 9 low-index faces that aren't polar, each in its smallest cell, at chemical potentials midway between those of the film's equilibria with its two neighbouring solids. In rev-vdW-DF2's tests of this slab with Cl, CO and an adatom, a finer k-mesh than the energies' moved an energy of adsorption by up to 0.01 eV (0.8%), a wider cell (where the site was the same) by 0.009 eV (0.7%), and more held layers by 0.03 eV (2.3%), where the percentages are of those energies' mean size.", "method": "Plane-wave PAW DFT in our DFT code. rev-vdW-DF2 made the structures and vibrations, from starts that learned potentials proposed, and r²SCAN+rVV10, optB88-vdW and RPBE are single points on those structures. optB88-vdW is close kin to rev-vdW-DF2, so their agreement shows little. RPBE has no dispersion, so it binds large fragments too weakly, to the slab and to each other. A star marks what is adsorbed. Energies are electronic, with no zero-point energy unless they say so. PET-MAD ran with D3 dispersion. The slab is Ni56Si64, with its lowest 68 atoms held, in a cell of 1.54 nm² by 25 Å, with a dipole correction. Its k-mesh is 2×2 shifted for structures and 3×3 shifted for energies, which are extrapolated from a Gaussian smearing of 0.2 eV. Each energy had a search for lower electronic states. rev-vdW-DF2's also tested for a magnet, and the other methods have spin only where it found one. In a bond or a structure the slab's atoms are marked (s) and the layer's (l), and z is from the slab's highest atom under the layer alone. Atoms count as bonded within 1.22 times the sum of their covalent radii plus 0.1 Å, and hollows of different stacking aren't told apart. Wavenumbers are with the slab held still, so by the reduced mass the stretch of a bond to one of its atoms is too low, by up to about half where that atom is much the lighter. The layer is held still too, so the stretch of a heavy atom's bond to one of its light atoms can be several times too low. The layer's copies are spectators, and whatever the equation names is added to them. Every structure has that same count, which stay whole on the slab but are arranged anew, and its energy is taken against the layer alone, as its own search arranged it, which needn't be the lowest way. What is added can squeeze the spectators into the rest of a small cell, which can cost more than on a wide face at this coverage. Only a metal atom that is added, bare or in a complex, may bond to spectators, and not if one of its ligands is their like. Any other bond to one counts as another species, and so as another step. Whether such a layer would form, or last at a process's temperature, isn't tested here.", "the_layer_alone_in_rev-vdW-DF2": {"copies_by_their_bonds": {"C to 1 Si; N to 1 Si (×2)": 2, "N to 1 Si (×2)": 1}}, "known_errors": ["Against 9 binding energies of H, O and small molecules on Ru, Rh and Ir, derived from measurements, the mean absolute error was 0.33 eV (29% of the mean size) in rev-vdW-DF2, 0.49 (43%) in r²SCAN+rVV10, 0.33 (29%) in optB88-vdW and 0.29 (25%) in RPBE. In rev-vdW-DF2, all of them were too strong. RPBE's error is mostly that of NH₃ and two alkanes, which it binds too weakly or not at all. In rev-vdW-DF2, 7 differences between them of over 0.2 eV (0.61 on average) were 25% off, and 100% had the right sign. So rev-vdW-DF2 missed our pass mark (0.2 eV and 25%, with differences under 50% off and 85% right in sign). Trends between faces are barely tested. No measured case had a halogen, a precursor or a large ligand, or was on Mo or a compound.", "That check is of clean faces. Among spectators only two values were checked, water's binding among O on Ru and CO's barrier to burning among O on Rh (with 0.44 of a layer, against the measured 0.5), and the mean absolute error was 0.18 eV (20% of the mean size) in rev-vdW-DF2, 0.33 (37%) in r²SCAN+rVV10, 0.18 (21%) in optB88-vdW and 0.27 (30%) in RPBE. These are too few for a pass.", "A lower arrangement may exist. A fragment that is no step's reactant has seldom had such a start.", "Of 161 random states and tops on covered faces, a search twice as long from another seed found one lower by over 0.1 eV for 29 (18%), by 1.12 eV at most, and only a higher one for 25. It found one for 1 of the 2 that had none.", "In 14 random cases with no spin in the narrower cells, VASP's r²SCAN+rVV10 gave the saddles' heights over their two ends within 0.008 eV of this program's on average (1.0% of their mean size), and 0.04 eV at worst."], "search": "The learned potential PET-MAD relaxed 120 starts, and then 64 changes to the lowest. Another learned potential relaxed the lowest again. DFT relaxed 4 of the proposed structures.", "reaction": "2 SiH4(g) → SiH3SiH2* + 1.5 H2(g)", "its_energy_eV": {"covered": {"rev-vdW-DF2": -0.93, "r²SCAN+rVV10": -0.86, "optB88-vdW": -0.98, "RPBE": -0.53, "range": "0.45 eV, 55% of their mean size (0.12 eV without RPBE)", "signs": "agree"}, "clean": {"rev-vdW-DF2": -0.99, "r²SCAN+rVV10": -1.07, "optB88-vdW": -1.01, "RPBE": -0.38}}, "rise_from_the_clean_face_eV": {"rev-vdW-DF2": 0.06, "r²SCAN+rVV10": 0.21, "optB88-vdW": 0.03, "RPBE": -0.15, "range": "0.36 eV, 320% of their mean size (0.18 eV without RPBE)", "signs": "differ, but only by RPBE's"}, "in_rev-vdW-DF2": {"bonded": "Si to 1 Si", "bonded_on_the_clean_face": "Si to 1 Si", "bonds_to_the_slab_Å": {"Si1–Si(s)": [2.35]}, "own_bonds_Å": {"Si1–H2": 1.51, "Si1–H3": 1.5, "Si1–Si4": 2.36, "Si4–H5": 1.5, "Si4–H6": 1.5, "Si4–H7": 1.51}, "bader_charge_e": -0.19, "bader_charges_e": {"Si1": 1.27, "H2": -0.65, "H3": -0.65, "Si4": 1.81, "H5": -0.66, "H6": -0.65, "H7": -0.67}, "work_function_eV": {"the_layer_alone": 3.22, "with_it": 2.97}, "wavenumbers_cm-1": "57 66 104 105 145 262 338 407 456 471 648 664 833 883 901 911 2066 2074 2078 2138 2147", "to_the_nearest_spectators_Å": ["H6–H(l) 2.88", "Si4–H(l) 3.12", "Si1–H(l) 3.32"], "structure_Å": "Si1 0.00 0.00 2.30; H2 0.74 -1.07 3.06; H3 -1.42 -0.05 2.79; Si4 0.90 2.05 3.06; H5 2.40 2.09 3.00; H6 0.39 3.23 2.30; H7 0.53 2.26 4.50; Si(s) 0.23 -0.40 -0.01; H(l) 1.95 5.64 2.02; H(l) -2.21 2.22 3.02; H(l) 3.29 -0.44 2.16"}, "notes": ["Some of the clean face's values are from a cell of another width."], "run_times": ["a search for a fragment's layers with the learned potential PET-MAD (240 atoms): 5,788 s on 16 vCPUs (AMD EPYC).", "anneals by molecular dynamics, and relaxations with a learned potential, and not DFT (165 atoms): 123 s on one shared H100.", "relaxations with a learned potential, and not DFT, 2 runs (165 to 172 atoms): 2 s each on one shared H100.", "rev-vdW-DF2 relaxation of a slab in our DFT code, 9 runs (165 to 172 atoms): 231 to 584 s each on 16 vCPUs (AMD EPYC, Intel Xeon).", "rev-vdW-DF2 single point on a slab in our DFT code, with a search for lower electronic states, 4 runs (165 to 172 atoms): 68 to 1,023 s each on 16 vCPUs (AMD EPYC, Intel Xeon).", "a search for a fragment's poses with the learned potential PET-MAD (127 atoms): 267 s on 16 vCPUs (AMD EPYC).", "a search for a fragment's poses among spectators with the learned potential PET-MAD (172 atoms): 1,337 s on 16 vCPUs (AMD EPYC).", "r²SCAN+rVV10 single point on a slab in our DFT code, with a search for lower electronic states, 2 runs (165 to 172 atoms): 243 to 362 s each on 16 vCPUs (AMD EPYC, Intel Xeon).", "optB88-vdW single point on a slab in our DFT code, with a search for lower electronic states, 2 runs (165 to 172 atoms): 99 to 283 s each on 16 vCPUs (AMD EPYC, Intel Xeon).", "RPBE single point on a slab in our DFT code, with a search for lower electronic states, 2 runs (165 to 172 atoms): 63 to 69 s each on 16 vCPUs (AMD EPYC).", "rev-vdW-DF2 force constants of an adsorbate by finite differences in our DFT code, 2 runs (172 atoms): 890 to 1,081 s each on 16 vCPUs (Intel Xeon)."]}